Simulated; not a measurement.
{"formula": "CoRh2Ir8", "space_group": "C2/m", "property": "plasma frequency and Fermi velocity", "method": {"name": "r²SCAN", "program": "The DFT code and BoltzTraP2 26.3.1", "known_error": "In our tests on 28 metals, its plasma frequencies missed the measured ones by 13% in the median and were mostly too high, most of all in the magnets Fe and FeSn, at 1.7 and 2.6 times the measured."}, "notes": ["BoltzTraP2 interpolated the bands from 14709 irreducible k-points. The sums over the Fermi surface are at 300 K, without spin–orbit coupling. The plasma frequency is Drude's, unscreened. All electrons are taken to have one mean free path λ, which isn't calculated. Correlations that make electrons heavier are left out.", "These are the figures of the magnetic order that is given, and can change much with that order.", "The remaining notes are on the crystal's structure and ground state.", "r²SCAN puts the magnetic metals Cr, Fe and Co too low in energy beside many of their compounds, so one that has been made can seem unstable, most of all where that element is among its competing phases.", "r²SCAN can give a metal moments that are too large, or that the real one lacks, and can choose the wrong order."], "caution": "Some of these results are doubtful; see the notes after them.", "values": {"plasma_frequency_eV": 3.79, "rms_fermi_velocity_1e5_m_per_s": 2.82, "resistivity_times_mean_free_path_1e-16_ohm_m2": 10.7, "lowest_plasma_frequency_eV": 3.6, "highest_plasma_frequency_eV": 3.9, "resistivity_times_mean_free_path_along_best_axis_1e-16_ohm_m2": 9.98, "resistivity_times_mean_free_path_along_worst_axis_1e-16_ohm_m2": 11.7}, "structure": {"cell": {"a": 13.746, "b": 3.814, "c": 6.027, "beta": 105.22}, "sites": [["Co", "2a", 0, 0, 0], ["Rh", "4i", 0.2721, 0, 0.3611], ["Ir", "4i", 0.0902, 0, 0.4543], ["Ir", "4i", 0.1801, 0, 0.9068], ["Ir", "4i", 0.3648, 0, 0.8204], ["Ir", "4i", 0.4559, 0, 0.2693]], "relaxed_in": "r²SCAN", "starting_structure": "a calculated one from the Alexandria database"}, "ground_state": {"method": "r²SCAN", "program": "dft", "energy_above_hull_meV_per_atom": 14, "magnetic_order": "antiferromagnetic"}, "notes_on_the_results": {"notes": ["The plasma frequency is 3.90 eV along b, 3.86 at 15° from [101] and 3.60 at 25° from c, with a root mean square of 3.79. On their own k-mesh, these sums have 0.96 states per eV and atom at the Fermi level.", "The resistivity times λ is 9.98 × 10⁻¹⁶ Ω m² along b, 10.6 at 15° from [101] and 11.7 at 26° from c, with a harmonic mean of 10.7.", "These figures aren't quite converged: between the two densest k-meshes that were used, the lowest, the middle and the highest plasma frequency differ by 0.15, 0.16 and 0.15 eV, and their root mean square by 4%."]}, "run_times": {"this_property": ["r²SCAN single point with band energies, 90 runs (22 atoms, 320 k-points, spin-polarised): from 58 s (bands at 69 k-points) to 2.7 min (bands at 277 k-points) on 16 vCPUs (AMD EPYC), summing to 3.1 h.", "BoltzTraP2, band interpolation and Boltzmann transport, 4 runs (22 atoms, 32 bands): from 6 s (69 irreducible k-points) to 19 s (1,487 irreducible k-points) on 4 vCPUs (AMD EPYC), summing to 40 s.", "BoltzTraP2, band interpolation and Boltzmann transport, 2 runs (22 atoms, 32 bands): 1.7 min (4,774 irreducible k-points) and 11 min (14,709 irreducible k-points) on 32 vCPUs.", "Together these used 57 vCPU-hours."]}}